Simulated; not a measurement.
{"formula": "MnIn2TeO8", "space_group": "Cmmm", "property": "electric field gradients and quadrupole couplings", "method": {"name": "r²SCAN+U (U = 1.7 eV on Mn)", "program": "dft", "known_error": "In our tests on 74 crystals, none a known magnet or with a U, 83 quadrupole couplings lay typically 10% from the measured ones, but small ones can be far off, and in four salts with nearly degenerate d orbitals Fe's Mössbauer splittings were mostly 1.6 to 3 times too large."}, "notes": ["The gradients are for atoms at rest. Vzz is the tensor's principal value of largest size. A coupling is the size of eQVzz/h, for the isotope's tabulated quadrupole moment Q (Stone, IAEA, INDC(NDS)-0833, 2021). A site's number counts its element's sites in the structure's order.", "Spin–orbit coupling is left out, which can move the gradients at and beside In and Te. In our tests it moved some heavy elements' by next to nothing, and Bi's in Bi₂Se₃ by over half.", "The gradients are those of the magnetic state, whose order, uneven filling of the orbitals or slight distortion can give a site a gradient or an asymmetry that the structure's symmetry forbids. Where it makes a site's atoms differ, the largest is given. An NQR line leaves out the hyperfine field of that order, which would split it.", "The remaining notes are on the crystal's structure and ground state.", "In our tests on oxides, the gap in r²SCAN with a U missed measured ones by 0.5 eV on average, and was about as often too wide as too narrow.", "r²SCAN+U can choose the wrong magnetic order, or give one to a crystal that really has none."], "caution": "Some of these results are doubtful; see the notes after them.", "structure": {"cell": {"a": 6.568, "b": 6.913, "c": 6.203}, "sites": [["Mn", "2a", 0, 0, 0], ["In", "4l", 0, 0.5, 0.2424], ["Te", "2d", 0, 0, 0.5], ["O", "4g", 0.2819, 0, 0], ["O", "4h", 0.2901, 0, 0.5], ["O", "8n", 0, 0.1774, 0.2545]], "relaxed_in": "r²SCAN+U (U = 1.7 eV on Mn)", "starting_structure": "a guess, made by putting other elements into a known structure and scaling its cell"}, "values": {"sites": {"Mn": {"Vzz_1e21_V_per_m2": -10.7, "asymmetry": 0.25, "isotope": "55Mn", "quadrupole_coupling_size_MHz": 85.5, "highest_NQR_line_MHz": 25.3}, "In": {"Vzz_1e21_V_per_m2": 11.3, "asymmetry": 0.11, "Vzz_axis": "along b (towards a neighbouring O)", "isotope": "115In", "quadrupole_coupling_size_MHz": 210, "highest_NQR_line_MHz": 35.0}, "Te": {"Vzz_1e21_V_per_m2": 5.96, "asymmetry": 0.0}, "O1": {"Vzz_1e21_V_per_m2": 9.33, "asymmetry": 0.92, "isotope": "17O", "quadrupole_coupling_size_MHz": 5.78, "highest_NQR_line_MHz": 1.55}, "O2": {"Vzz_1e21_V_per_m2": 12.4, "asymmetry": 0.58, "isotope": "17O", "quadrupole_coupling_size_MHz": 7.66, "highest_NQR_line_MHz": 2.17}, "O3": {"Vzz_1e21_V_per_m2": -13.9, "asymmetry": 0.64, "isotope": "17O", "quadrupole_coupling_size_MHz": 8.58, "highest_NQR_line_MHz": 2.41}}}, "ground_state": {"method": "r²SCAN+U", "program": "dft", "energy_above_hull_meV_per_atom": 94, "magnetic_order": "antiferromagnetic"}, "notes_on_the_results": {"notes": ["By Löwdin's projections, In's p orbital along the axis of Vzz holds 0.40 electrons, and the two across it 0.39 each on average. These counts move charge from anions to cations, so they compare only between sites with like neighbours, and to about 0.03 electron. In our tests an imbalance of under 0.2 electron followed the gradient poorly.", "Where the asymmetry is near 1, Vzz's sign and axis say little."]}, "run_times": {"this_property": ["r²SCAN+U single point with electric field gradients (24 atoms, 128 k-points, spin-polarised): 23 s on 16 vCPUs (AMD EPYC).", "r²SCAN+U single point (24 atoms, 128 k-points, spin-polarised): 30 s on 16 vCPUs (AMD EPYC).", "Together these used 14 vCPU-minutes."]}}